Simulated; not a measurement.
{"material": "amorphous SiO₂/largely crystalline HfO₂ with an oxide layer of 75% Ac and 25% Pb", "family": "dipole layers between amorphous silica and largely crystalline hafnia", "design": {"dopant": "Pb", "codopant": "Ac", "share": 75}, "added_cations_1e14_per_cm2": {"Ac": 5.44, "Pb": 1.81}, "method": "Learned potentials made this structure. NEP89 quenched the two films, and PET-MAD relaxed them, and then, with every mass set to 25 u, melted the middle of the stack at 5000 K, held it at 3200 K for 4.5 ps, cooled it to 1400 K in 9 ps and then to 100 K, and relaxed it. r²SCAN at 500 eV (PAW, Γ point, dipole correction) then relaxed it for up to 12 steps, towards 0.12 eV/Å. Atoms tagged 0 stayed where the potentials put them, and those tagged 2 moved as one body. The undoped stacks' and crystalline oxides' values were calculated beforehand in the DFT code, with the same PAW files. A threshold shift is the vacuum step of a blank, which is the same stack with a layer of HfO₂, less this stack's.", "check_against_measurements": "This method missed its check: for six elements, differences between mean shifts were 0.32 V off, where 0.25 was allowed and predicting no change gives 0.44. That supports a large change's direction, and not its size. The other quantities are unchecked. No measured shift was compared for Ac. No measured shift was compared for Pb.", "limits": "There is no silicon channel, gate metal or fixed charge, and the layer was put at the interface by hand. The potentials have no explicit long-range electrostatics. PET-MAD's energies favour large dipoles more than r²SCAN's do, so it probably exaggerates differences between layers. The slab's free faces can set its gap. The melt's height is fixed by an assumed volume for each oxide, which the added thickness mostly repeats.", "note": "This is one small glass. Its step scatters from glass to glass by 0.6 to 1.2 V, depending on the layer, so only the mean of many is a prediction. A state's shares are as the DFT code divides it among the atoms, and another division would give other shares.", "zero_of_the_shifts": "The blank only adds HfO₂ to HfO₂, which should shift nothing, yet its vacuum step lies 0.26 ± 0.05 V from that of the stack with no layer, for an unknown cause. So the zero of these shifts is unsure by about that much, and those from the blank were mostly more negative than the measured ones.", "threshold_shift_of_all_cells_V": {"mean": -0.815, "standard_error": 0.072, "cells": 127, "mean_from_the_stack_with_no_layer": -0.549}, "r2SCAN": {"vacuum_step_hafnia_less_silica_eV": 0.059, "slab_gap_eV": 4.151, "highest_filled_state_shares": {"O": 0.93, "Si": 0.01, "Hf": 0.03, "Pb": 0.01, "Ac": 0.02}, "lowest_empty_state_shares": {"O": 0.69, "Si": 0.19, "Hf": 0.01, "Pb": 0.04, "Ac": 0.07}, "threshold_shift_V": -1.836, "largest_force_left_eV_per_angstrom": 0.095, "dopants": {"Ac": {"effective_coordination_number": 5.71, "oxygen_bond_angstrom": 2.538, "share_of_its_oxygens_on_Si": 0.51, "share_of_its_oxygens_on_Hf": 0.73}, "Pb": {"effective_coordination_number": 2.84, "oxygen_bond_angstrom": 2.292, "share_of_its_oxygens_on_Si": 0.5, "share_of_its_oxygens_on_Hf": 0.67}}, "Si_O_Si_bridges": 38, "oxygens_on_one_Si": 20, "O_O_bonds": 0}, "structure_from_the_learned_potentials": {"cell_angstrom": [10.5, 10.5, 30.0], "elements": "O O Si O Si Si Si O O O O Si O O O O O O O Si O Si O Si O Si Si O O Si O Si O O O O O Si O O Si O Si Si O O Si O O O O Si Si O O O Si O Si O O O O O O O O Si O Si Si O O O O O Hf O O Hf Hf Hf O O Hf O O O O O Hf O O Hf Hf Hf Hf O O O O O Hf O Hf O O O Hf O O O O O O O Hf Hf Hf Hf Hf O Hf Hf O O O O O O Hf O O Hf O O O Hf O O Hf O O O Pb O O Ac Ac O O Ac O O Ac O Pb Ac O O O Ac O", "tags": "1010111001001001011010101001001001000011101110100000010011100111011000101121211111112112222112121211112112212112222211111121211111112111122111111111111111111111111", "positions_angstrom": [[3.658, 1.45, 9.929], [4.858, 1.587, 7.516], [5.124, 7.059, 9.345], [4.294, 5.002, 6.594], [2.929, 0.743, 11.353], [5.322, 5.063, 11.397], [8.823, 8.243, 15.544], [9.667, 4.363, 5.999], [8.791, 8.791, 8.142], [4.379, 3.873, 11.818], [9.619, 6.216, 7.662], [8.195, 3.984, 6.62], [4.494, 6.198, 10.555], [8.882, 0.385, 5.048], [7.023, 5.058, 6.264], [1.495, 0.32, 10.649], [2.601, 3.229, 5.783], [3.799, 0.58, 15.454], [7.722, 2.439, 10.297], [2.325, 1.642, 5.884], [8.034, 3.017, 12.929], [7.65, 1.052, 5.893], [5.978, 8.325, 9.833], [9.894, 7.629, 8.399], [1.558, 9.756, 14.365], [5.708, 5.776, 6.851], [1.197, 8.036, 6.123], [0.326, 5.686, 12.12], [0.794, 8.129, 7.72], [0.125, 5.529, 6.568], [8.45, 6.712, 12.014], [8.999, 10.402, 8.148], [2.305, 1.253, 7.487], [3.264, 5.907, 13.64], [0.942, 1.291, 5.141], [7.701, 0.554, 7.445], [5.988, 5.991, 8.439], [3.509, 1.893, 8.394], [7.43, 0.576, 11.973], [0.071, 1.261, 14.163], [8.276, 1.952, 11.793], [0.524, 9.231, 5.27], [0.083, 10.166, 13.84], [4.729, 6.272, 14.071], [2.585, 1.659, 12.647], [8.339, 3.732, 8.216], [7.863, 3.763, 19.363], [3.242, 3.494, 8.403], [4.696, 9.592, 6.96], [5.389, 7.23, 6.19], [7.774, 2.646, 5.841], [4.857, 0.524, 6.258], [4.173, 8.086, 6.867], [9.205, 4.788, 10.354], [3.883, 7.493, 8.361], [3.593, 0.827, 5.275], [7.931, 3.989, 9.795], [9.416, 9.547, 14.786], [9.68, 6.174, 11.117], [1.544, 5.079, 7.228], [6.196, 0.616, 5.36], [4.14, 10.226, 11.594], [6.643, 4.685, 10.524], [10.056, 7.308, 9.977], [0.556, 6.672, 5.502], [9.424, 0.135, 9.704], [5.791, 5.965, 12.763], [10.387, 0.167, 5.628], [2.803, 8.039, 6.007], [2.924, 4.26, 6.998], [10.42, 0.355, 11.01], [10.269, 0.291, 7.238], [5.171, 2.611, 21.432], [8.578, 0.864, 22.144], [6.183, 4.392, 23.129], [10.346, 9.608, 20.194], [1.909, 6.138, 24.106], [2.629, 6.007, 22.251], [7.67, 5.844, 16.616], [4.418, 2.77, 19.29], [2.127, 1.351, 14.913], [6.564, 10.488, 17.482], [5.213, 8.986, 17.141], [8.608, 7.791, 22.176], [9.594, 0.89, 23.883], [7.851, 2.527, 20.429], [2.29, 3.393, 15.083], [6.182, 0.891, 23.136], [8.38, 2.639, 24.23], [3.238, 7.89, 24.067], [7.071, 6.144, 22.51], [4.902, 7.816, 14.609], [6.278, 4.305, 19.321], [1.909, 9.635, 24.109], [4.207, 7.927, 22.307], [7.072, 2.641, 22.511], [1.712, 1.114, 18.72], [8.378, 6.134, 24.226], [5.098, 6.136, 21.851], [9.114, 4.791, 19.396], [2.724, 2.733, 22.25], [3.816, 4.647, 20.177], [9.596, 4.39, 23.871], [7.668, 7.557, 14.559], [9.013, 0.696, 20.089], [3.234, 0.888, 24.057], [0.157, 2.632, 23.167], [9.958, 7.139, 15.823], [7.072, 9.642, 22.514], [8.524, 4.458, 22.156], [6.966, 0.672, 15.732], [8.377, 9.636, 24.236], [0.156, 6.137, 23.17], [0.156, 9.636, 23.179], [6.181, 7.892, 23.137], [0.869, 4.385, 24.943], [4.14, 4.367, 22.307], [4.086, 0.927, 22.111], [9.64, 5.675, 17.338], [8.977, 7.938, 20.144], [5.181, 6.207, 19.724], [7.048, 6.746, 20.429], [9.594, 7.89, 23.879], [6.301, 4.354, 16.927], [3.236, 4.392, 24.055], [0.965, 5.046, 18.028], [3.336, 1.139, 20.138], [3.662, 7.641, 20.235], [1.205, 1.177, 16.752], [4.414, 3.818, 17.365], [6.201, 7.432, 16.269], [2.548, 9.474, 22.075], [0.868, 0.89, 24.952], [1.755, 8.62, 20.301], [2.846, 6.316, 16.479], [5.576, 1.442, 18.375], [9.276, 7.322, 18.373], [1.908, 2.637, 24.104], [0.867, 7.884, 24.951], [5.081, 9.679, 21.741], [2.536, 4.463, 16.834], [7.917, 3.294, 17.801], [5.51, 5.53, 15.282], [5.451, 6.369, 17.798], [6.967, 8.249, 12.506], [2.489, 2.952, 18.526], [0.148, 1.846, 19.646], [9.138, 1.927, 16.147], [8.364, 5.06, 14.073], [0.517, 7.1, 20.434], [6.937, 3.321, 15.375], [2.906, 8.666, 16.239], [10.223, 9.818, 12.268], [7.679, 9.578, 20.473], [2.12, 4.201, 12.654], [7.786, 8.715, 16.72], [5.681, 1.713, 14.281], [0.93, 4.665, 20.404], [9.827, 4.255, 15.791], [2.078, 9.55, 18.566], [8.406, 0.529, 18.197], [5.946, 0.153, 10.153], [9.902, 1.792, 11.545]]}, "structure_after_r2SCAN": {"cell_angstrom": [10.5, 10.5, 30.0], "elements": "O O Si O Si Si Si O O O O Si O O O O O O O Si O Si O Si O Si Si O O Si O Si O O O O O Si O O Si O Si Si O O Si O O O O Si Si O O O Si O Si O O O O O O O O Si O Si Si O O O O O Hf O O Hf Hf Hf O O Hf O O O O O Hf O O Hf Hf Hf Hf O O O O O Hf O Hf O O O Hf O O O O O O O Hf Hf Hf Hf Hf O Hf Hf O O O O O O Hf O O Hf O O O Hf O O Hf O O O Pb O O Ac Ac O O Ac O O Ac O Pb Ac O O O Ac O", "tags": "1010111001001001011010101001001001000011101110100000010011100111011000101121211111112112222112121211112112212112222211111121211111112111122111111111111111111111111", "positions_angstrom": [[3.646, 1.403, 9.907], [4.858, 1.587, 7.516], [5.123, 7.046, 9.357], [4.294, 5.002, 6.594], [2.94, 0.611, 11.297], [5.38, 5.019, 11.368], [8.936, 8.059, 15.53], [9.667, 4.363, 5.999], [8.791, 8.791, 8.142], [4.487, 3.785, 11.766], [9.619, 6.216, 7.662], [8.195, 3.984, 6.62], [4.515, 6.145, 10.544], [8.882, 0.385, 5.048], [7.023, 5.058, 6.264], [1.521, 0.168, 10.58], [2.601, 3.229, 5.783], [3.887, 0.398, 15.341], [7.822, 2.42, 10.293], [2.325, 1.642, 5.884], [8.188, 2.953, 12.908], [7.65, 1.052, 5.893], [6.005, 8.29, 9.829], [9.894, 7.629, 8.399], [1.647, 9.565, 14.228], [5.708, 5.776, 6.851], [1.197, 8.036, 6.123], [0.433, 5.646, 12.056], [0.794, 8.129, 7.72], [0.125, 5.529, 6.568], [8.534, 6.653, 12.006], [8.999, 10.402, 8.148], [2.305, 1.253, 7.487], [3.383, 5.803, 13.593], [0.942, 1.291, 5.141], [7.701, 0.554, 7.445], [5.988, 5.991, 8.439], [3.509, 1.893, 8.394], [7.536, 0.522, 11.948], [0.156, 1.076, 14.087], [8.387, 1.893, 11.771], [0.524, 9.231, 5.27], [0.159, 9.983, 13.775], [4.844, 6.138, 14.04], [2.611, 1.526, 12.585], [8.339, 3.732, 8.216], [7.946, 3.515, 19.294], [3.242, 3.494, 8.403], [4.696, 9.592, 6.96], [5.389, 7.23, 6.19], [7.774, 2.646, 5.841], [4.857, 0.524, 6.258], [4.173, 8.086, 6.867], [9.287, 4.781, 10.298], [3.883, 7.493, 8.361], [3.593, 0.827, 5.275], [7.999, 3.972, 9.807], [9.519, 9.366, 14.762], [9.764, 6.145, 11.099], [1.544, 5.079, 7.228], [6.196, 0.616, 5.36], [4.139, 10.092, 11.519], [6.7, 4.672, 10.476], [10.088, 7.308, 9.965], [0.556, 6.672, 5.502], [9.427, 0.097, 9.694], [5.89, 5.906, 12.71], [10.387, 0.167, 5.628], [2.803, 8.039, 6.007], [2.924, 4.26, 6.998], [10.458, 0.248, 10.984], [10.269, 0.291, 7.238], [5.274, 2.332, 21.359], [8.696, 0.603, 22.068], [6.299, 4.112, 23.046], [10.476, 9.375, 20.124], [2.025, 5.859, 24.023], [2.739, 5.717, 22.179], [7.779, 5.622, 16.595], [4.499, 2.512, 19.218], [2.213, 1.173, 14.818], [6.651, 10.258, 17.421], [5.315, 8.755, 17.136], [8.716, 7.515, 22.104], [9.71, 0.61, 23.801], [7.953, 2.27, 20.354], [2.407, 3.194, 15.026], [6.298, 0.612, 23.054], [8.496, 2.36, 24.148], [3.354, 7.61, 23.984], [7.187, 5.865, 22.428], [5.022, 7.667, 14.612], [6.368, 4.053, 19.296], [2.025, 9.356, 24.027], [4.327, 7.656, 22.231], [7.188, 2.361, 22.428], [1.793, 0.851, 18.623], [8.494, 5.854, 24.143], [5.207, 5.856, 21.793], [9.202, 4.544, 19.316], [2.825, 2.456, 22.172], [3.904, 4.382, 20.114], [9.712, 4.111, 23.788], [7.757, 7.412, 14.548], [9.124, 0.45, 20.004], [3.35, 0.608, 23.974], [0.273, 2.352, 23.085], [10.048, 6.925, 15.763], [7.188, 9.362, 22.431], [8.654, 4.181, 22.077], [7.011, 0.424, 15.657], [8.493, 9.356, 24.154], [0.272, 5.858, 23.087], [0.272, 9.356, 23.096], [6.297, 7.612, 23.055], [0.985, 4.105, 24.861], [4.252, 4.088, 22.229], [4.189, 0.644, 22.02], [9.757, 5.442, 17.308], [9.145, 7.695, 20.085], [5.289, 5.941, 19.664], [7.162, 6.472, 20.371], [9.71, 7.61, 23.797], [6.391, 4.136, 16.866], [3.352, 4.112, 23.973], [1.09, 4.851, 18.007], [3.43, 0.86, 20.064], [3.776, 7.38, 20.179], [1.304, 0.92, 16.662], [4.502, 3.609, 17.319], [6.311, 7.23, 16.26], [2.666, 9.212, 22.004], [0.984, 0.61, 24.87], [1.888, 8.377, 20.213], [2.976, 6.068, 16.407], [5.654, 1.22, 18.289], [9.402, 7.118, 18.307], [2.024, 2.357, 24.021], [0.983, 7.605, 24.868], [5.204, 9.404, 21.657], [2.628, 4.239, 16.785], [7.98, 3.058, 17.736], [5.666, 5.358, 15.201], [5.559, 6.117, 17.751], [7.07, 8.179, 12.528], [2.574, 2.678, 18.456], [0.252, 1.599, 19.574], [9.197, 1.722, 16.042], [8.466, 4.979, 14.083], [0.641, 6.871, 20.38], [7.004, 3.098, 15.32], [2.985, 8.457, 16.127], [10.231, 9.683, 12.206], [7.808, 9.319, 20.409], [2.199, 4.108, 12.619], [7.905, 8.512, 16.715], [5.751, 1.51, 14.216], [1.046, 4.357, 20.365], [9.952, 4.06, 15.768], [2.188, 9.29, 18.473], [8.491, 0.316, 18.132], [5.981, 0.12, 10.18], [10.009, 1.707, 11.506]]}, "run_times": ["melt and quench of 2 cells with the learned potential PET-MAD, 64 runs (163 atoms): 2,033 to 6,212 s each on 4 vCPUs (AMD EPYC, Intel Xeon).", "r²SCAN relaxation, 128 runs (163 atoms): 341 to 1,994 s each on 16 vCPUs (AMD EPYC, Intel Xeon).", "HSE06 single point, 4 runs (163 atoms): 802 to 1,280 s each on 16 vCPUs (AMD EPYC, Intel Xeon)."]}